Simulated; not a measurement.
{"formula": "AgTi2S4", "space_group": "Fd-3m", "property": "orbital make-up of the electronic states", "method": {"name": "r²SCAN, with Löwdin's projections of the states", "program": "our DFT code", "known_error": "In our tests on 61 crystals, our DFT code and VASP agreed within 0.05 eV on a centre and 1 point on a share nine times in ten, but another choice of orbitals often changes a share by 10 to 60% of itself, and typically moves a centre by 0.1 eV, or by 0.3 for an early metal's d and 0.7 for a metal's p."}, "notes": ["Our DFT code projects the states on free atoms' orbitals, made orthogonal by Löwdin's method, and our own script averages over energy, so counts and shares are approximate.", "A shell's centre is the mean energy of the middle 80% of its filled states, over all its element's atoms, and its marks are the means around their 10% and 90% points. Its count includes its share of the bonds, so a formally empty shell has one too.", "Energies are from the Fermi level, and states are counted down to −12 eV, or −17 for Ti 3d and S 3p. A shell may have gaps between its marks, so its centre is a mean and needn't be a level. Weight in a distant band can pull a mark far out, and the centre too.", "Densities of states are of both spins, and are converged to about 5%, except beside narrow peaks and in dips. Those at the Fermi level are averaged over about 0.1 eV, so beside a steep edge they take in its tail.", "The rest of the states lies in shells that aren't named, such as most elements' outer s, or in no orbital, as between the atoms. Most metals' empty p shells aren't projected on, so their neighbours' counts and shares take in part of that weight.", "The remaining notes are on the crystal's structure and ground state.", "Without a U, r²SCAN can turn an insulating sulfide or selenide with moments into a metal, as r²SCAN did GaV₄S₈ in our tests, though most such metals had no gap in HSE06 either."], "caution": "The crystal's structure or ground state is in some doubt; see the notes after the results.", "values": {"filled_shells": {"Ag 4d": {"electrons_per_atom": 9.7, "centre_eV": -4.42, "lower_mark_eV": -5.8, "upper_mark_eV": -2.3}, "Ti 3d": {"electrons_per_atom": 2.6, "centre_eV": -3.39, "lower_mark_eV": null, "upper_mark_eV": -0.3}, "S 3p": {"electrons_per_atom": 4.7, "centre_eV": -3.97, "lower_mark_eV": -5.9, "upper_mark_eV": -1.9}}, "states_at_the_fermi_level_per_eV_per_atom": 0.38, "mean_states_per_eV_per_atom_in_ranges_from_the_fermi_level": {"−1.5 to 0 eV": 0.2, "−0.3 to 0 eV": 0.37, "0 to 0.3 eV": 0.52, "0 to 1.5 eV": 1.0}, "shares_at_the_fermi_level_percent": {"Ti 3d": 82, "S 3p": 10, "Ag 4d": 1, "the rest": 6}, "states_at_the_fermi_level_per_eV_per_atom_of_its_element": {"Ag 4d": 0.023, "Ti 3d": 1.1, "S 3p": 0.07}}, "structure": {"origin_choice": 2, "cell": {"a": 10.309}, "sites": [["Ag", "8a", 0.125, 0.125, 0.125], ["Ti", "16d", 0.5, 0.5, 0.5], ["S", "32e", 0.2615, 0.2615, 0.2615]], "relaxed_in": "r²SCAN", "starting_structure": "a calculated one, made by putting other elements into a structure from the Materials Project or the Crystallography Open Database and relaxing it with the learned potential PET-OMat"}, "ground_state": {"method": "r²SCAN", "program": "our DFT code", "energy_above_hull_meV_per_atom": 23, "magnetic_order": "ferromagnetic"}, "notes_on_the_results": {"notes": ["Part of Ti 3d lies far down, among the s bands, which pull its lower mark down to −8.2 eV, so that isn't given as a value.", "Within 1.5 eV of the Fermi level the density of states, per eV and atom and averaged over about 0.1 eV, is highest (1.59) at +0.65 eV. It stays above half of that from +0.33 to +1.43 eV. Within 1.5 eV of the Fermi level it is lowest (0.021) at −0.70 eV.", "The remaining notes are on the crystal's structure and ground state.", "DFT often gives a metal weak moments that the real one lacks, so this one's may not be real."]}, "run_times": {"this_property": ["Our DFT code, r²SCAN single point with density of states (14 atoms, 6×6×6 k-mesh, 11×11×11 k-mesh for the density of states, spin-polarised): 25 s on 16 vCPUs (AMD EPYC)."]}}